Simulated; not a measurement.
{"formula": "CeNbO4Cl", "space_group": "C2/m", "property": "band gap", "method": {"name": "HSE06, without phonons or spin–orbit coupling, but for the values that name the coupling", "program": "dft", "known_error": "In our three tests on gaps that end in an empty f level, HSE06 without spin–orbit coupling lay 0 to 1.1 eV above the measured optical gap."}, "notes": ["The change that spin–orbit coupling makes to the gap is from HSE06 made self-consistent with it.", "Coordinates of k are in the reciprocal axes of the conventional cell."], "values": {"band_gap_eV": 2.74, "gap_type": "indirect", "valence_top_at": "Γ", "conduction_bottom_at": "zone-boundary point k = (0, 0, 0.5)", "least_direct_gap_eV": 2.78, "least_direct_gap_at": "Γ", "band_gap_with_spin_orbit_eV": 2.64, "least_direct_gap_with_spin_orbit_eV": 2.7}, "structure": {"cell": {"a": 10.602, "b": 7.237, "c": 6.943, "beta": 109.14}, "sites": [["Ce", "4i", 0.232, 0, 0.1248], ["Nb", "4i", 0.3671, 0, 0.7402], ["O", "4i", 0.3064, 0, 0.4625], ["O", "4i", 0.4487, 0, 0.1702], ["O", "8j", 0.2084, 0.3051, 0.1596], ["Cl", "4i", 0.0047, 0, 0.7655]], "relaxed_in": "r²SCAN", "starting_structure": "a calculated one from the Alexandria database"}, "ground_state": {"method": "r²SCAN", "program": "dft", "energy_above_hull_meV_per_atom": 60, "band_gap_eV": 1.6, "magnetic_order": "none"}, "run_times": {"this_property": ["HSE06 single point with band energies, 2 runs (14 atoms): 1.8 min (3×3×3 k-mesh, bands at 8 k-points) and 2.9 min (48 k-points, bands at 6 k-points) on 16 vCPUs (Intel Xeon).", "r²SCAN+SOC single point with band energies (14 atoms, 24 k-points, with a search for the band edges over many further k-points): 10 s on 16 vCPUs (AMD EPYC).", "HSE06+SOC single point with band energies (14 atoms, 3×3×3 k-mesh, bands at 1 k-point): 5.3 min on 16 vCPUs (Intel Xeon).", "Together these used 2.7 vCPU-hours."]}}